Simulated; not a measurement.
{"step": "SiHI2* → SiHI* + I*", "face": "Mo(111)", "about": "Part of a network of reactions for the thermal atomic layer deposition of Mo on itself. The slab was cut from the crystal at rev-vdW-DF2's lattice (a = 3.149 Å), and is 9.7 Å thick, with its lowest 50% of atoms held. In rev-vdW-DF2 its surface energy is 8% above that of the lowest face that was tried, (110). In rev-vdW-DF2's tests of this slab with Cl, CO and an adatom, a finer k-mesh than the energies' moved an energy of adsorption by up to 0.03 eV (1.5%), a wider cell (where the site was the same) by 0.010 eV (0.6%), and more held layers by 0.06 eV (3.7%), where the percentages are of those energies' mean size.", "method": "Plane-wave PAW DFT in our DFT code. rev-vdW-DF2 made the structures and vibrations, from starts that learned potentials proposed, and r²SCAN+rVV10, optB88-vdW and RPBE are single points on those structures. optB88-vdW is close kin to rev-vdW-DF2, so their agreement shows little, and RPBE has no dispersion, so it binds large fragments too weakly. A star marks what is adsorbed. Each fragment is alone in its cell on a clean face, where a film that grows is crowded and rough. Energies are electronic, with no zero-point energy unless they say so. The slab is Mo84, with its lowest 42 atoms held, in a cell of 1.20 nm² by 25 Å, with a dipole correction. Its k-mesh is 2×2 shifted for structures and 3×3 shifted for energies, which are extrapolated from a Gaussian smearing of 0.2 eV. Each energy had a search for lower electronic states. rev-vdW-DF2's also tested for a magnet, and the other methods have spin only where it found one. Wavenumbers are with the slab held still, so by the reduced mass the stretch of a bond to one of its atoms is too low, by up to about half where that atom is much the lighter. Reactants and products are each at their lowest found, and apart, from runs that aren't among those timed here. Atoms count as bonded within 1.22 times the sum of their covalent radii plus 0.1 Å, and hollows of different stacking aren't told apart.", "search": "The learned potential PET-MAD began 18 scans and 40 guesses with the bonds half made, and refined the lowest. DFT tried 1 of the lowest paths, and a lower one may exist. Moves between sites and conformers are taken to be faster than the step. One calculator jumped between all these structures, which is the likely cause of any warning on its trajectory's energy.", "known_errors": ["Against 15 barriers of small molecules on Ru, Rh, Ir and NiAl, derived from measurements (three are those of functionals that match molecular beams, one of them RPBE), the mean absolute error was 0.41 eV (46% of the mean size) in rev-vdW-DF2, 0.50 (55%) in r²SCAN+rVV10, 0.35 (39%) in optB88-vdW and 0.16 (18%) in RPBE. On average rev-vdW-DF2 put the 7 from the gas 0.56 eV (77%) too low, the 5 splittings on the surface 0.29 eV (31%) too low and the 3 recombinations 0.28 eV (22%) too high. In rev-vdW-DF2, 29 differences between them of over 0.2 eV (0.87 on average) were 58% off, and 86% had the right sign. So rev-vdW-DF2 missed our pass mark (0.2 eV and 25%, with differences under 50% off and 85% right in sign). RPBE met it. Trends between faces are barely tested. No measured case had a halogen, a precursor or a large ligand, or was on Mo or a silicide.", "A random 162 steps were searched again on PET-MAD alone, about three times as hard and from another seed. In rev-vdW-DF2 its top was over 0.1 eV lower (about 14% of a typical barrier) in 24, and that much higher in 11. Only 10 of the lower ones were converged saddles that lead to the products, and those were at most 0.5 eV lower.", "As a test of the program alone, VASP made r²SCAN+rVV10 single points on the same structures for 1099 steps of smaller fragments without spin. Its barriers differed from our DFT code's by a mean 0.004 eV (0.6% of their mean size), and by at most 0.03."], "outcome": "The top is a saddle that was converged on DFT's forces, with a negative curvature along its mode. DFT relaxations from its two sides gave the structures before and after it. Those could stop at 0.05 eV/Å, so either may be a shelf and no true minimum. The saddle's mode hardly changes the reacting I–Si distance, so it's mainly another motion, such as a turn, a slide or an approach to the slab.", "top_above_the_reactants_eV": {"rev-vdW-DF2": 0.03, "r²SCAN+rVV10": 0.04, "optB88-vdW": 0.05, "RPBE": 0.08, "range": "0.05 eV, of values near zero (0.02 eV without RPBE)"}, "rates": {"about": "By transition-state theory, at kT/h over the highest in free energy of the top and the two sides, with no tunnelling, diffusion or count of equivalent paths. Where two fragments meet, a constant is per site, and is to be multiplied by both coverages. The adsorbate's atoms vibrate harmonically on a rigid slab, with imaginary modes and those under 50 cm⁻¹ raised to that, which understates the entropy of what is loosely bound.", "°C": [200, 300, 400], "forward": {"rev-vdW-DF2_zero_point_change_to_the_top_eV": -0.01, "rev-vdW-DF2_prefactor_over_the_top_at_300_°C_per_s": "2.5e+12", "log10_rate_constant_per_s": {"rev-vdW-DF2": [12.1, 12.2, 12.2], "r²SCAN+rVV10": [12.0, 12.1, 12.2], "optB88-vdW": [12.0, 12.1, 12.1], "RPBE": [11.6, 11.7, 11.8], "range": [0.5, 0.5, 0.4], "range_without_RPBE": [0.1, 0.1, 0.1]}}}, "in_rev-vdW-DF2": {"apart": {"SiHI2*": "I to 1 Mo (×2); Si to 4 Mo; H to 1 Mo", "I*": "I to 3 Mo"}, "along_the_path": {"before": {"eV_against_the_top_on_the_structures_mesh": -0.03, "parting_I1–Si2_Å": 2.65, "bonded": "I to 1 Mo (×2); Si to 4 Mo; H to 1 Mo"}, "top": {"eV_against_the_top_on_the_structures_mesh": 0.0, "parting_I1–Si2_Å": 2.71, "bonded": "I to 1 Mo (×2); Si to 3 Mo; H to 1 Mo"}, "after": {"eV_against_the_top_on_the_structures_mesh": -2.6, "parting_I1–Si2_Å": 3.73, "bonded": "I to 3 Mo (×2); Si to 7 Mo; H to 1 Mo"}}, "at_the_top": {"bonds_to_the_slab_Å": {"I1–Mo(s)": [2.9], "Si2–Mo(s)": [2.36, 2.64, 2.91], "H3–Mo(s)": [2.02], "I4–Mo(s)": [2.94]}, "own_bonds_Å": {"I1–Si2": 2.71, "Si2–H3": 1.61, "Si2–I4": 2.67}, "bader_charge_e": -0.66, "bader_charges_e": {"I1": -0.4, "Si2": 0.76, "H3": -0.6, "I4": -0.42}, "work_function_eV": {"clean": 4.27, "with_it": 4.3}, "d_band_centre_of_the_bonded_atoms_when_clean_eV": -0.12, "largest_move_of_a_slab_atom_Å": 0.21, "wavenumbers_cm-1": "26i 28 34 46 60 94 185 226 342 476 928 1531", "structure_Å": "I1 0.00 0.00 2.64; Si2 2.17 -1.12 1.47; H3 3.22 -0.02 1.98; I4 2.89 -3.26 2.89; Mo(s) -0.38 -1.32 0.08; Mo(s) 2.15 -1.83 -0.79; Mo(s) 3.95 0.28 0.12; Mo(s) 3.01 -4.22 0.11"}}, "notes": ["SiHI* has no energy, as it relaxed to SiH* + I*.", "Past the top further bonds part, to give SiH* + 2 I*, so the path doesn't end at the equation's products, and any backward rate follows only from detailed balance."], "run_times": ["a search for a fragment's poses with the learned potential PET-MAD (88 atoms): 686 s on 16 vCPUs (Intel Xeon).", "a search for a step's saddles with the learned potential PET-MAD (88 atoms): 1,323 s on 16 vCPUs (Intel Xeon).", "rev-vdW-DF2 search for a saddle and its ends in our DFT code, with the learned potential PET-MAD choosing the steps (88 atoms): 3,667 s on 16 vCPUs (AMD EPYC).", "rev-vdW-DF2 relaxation of a slab in our DFT code (84 atoms): 71 s on 16 vCPUs (Intel Xeon).", "rev-vdW-DF2 single point on a slab in our DFT code, with a search for lower electronic states, 3 runs (84 to 88 atoms): 55 to 929 s each on 16 vCPUs (AMD EPYC, Intel Xeon).", "r²SCAN+rVV10 single point on a slab in our DFT code, with a search for lower electronic states, 2 runs (84 to 88 atoms): 183 to 360 s each on 16 vCPUs (AMD EPYC, Intel Xeon).", "optB88-vdW single point on a slab in our DFT code, with a search for lower electronic states, 2 runs (84 to 88 atoms): 81 to 121 s each on 16 vCPUs (AMD EPYC, Intel Xeon).", "RPBE single point on a slab in our DFT code, with a search for lower electronic states, 2 runs (84 to 88 atoms): 168 to 347 s each on 16 vCPUs (Intel Xeon).", "rev-vdW-DF2 force constants of an adsorbate by finite differences in our DFT code (88 atoms): 855 s on 16 vCPUs (Intel Xeon)."]}